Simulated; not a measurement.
{"material": "amorphous SiO₂/largely crystalline HfO₂ with an oxide layer of 50% Dy and 50% Sn", "family": "dipole layers between amorphous silica and largely crystalline hafnia", "design": {"dopant": "Sn", "codopant": "Dy", "share": 50}, "added_cations_1e14_per_cm2": {"Dy": 3.63, "Sn": 3.63}, "method": "Learned potentials made this structure. NEP89 quenched the two films, and PET-MAD relaxed them, and then, with every mass set to 25 u, melted the middle of the stack at 5000 K, held it at 3200 K for 4.5 ps, cooled it to 1400 K in 9 ps and then to 100 K, and relaxed it. r²SCAN in our DFT code at 500 eV (PAW, Γ point, dipole correction) then relaxed it for up to 12 steps, towards 0.12 eV/Å. Atoms tagged 0 stayed where the potentials put them, and those tagged 2 moved as one body. The undoped stacks' and crystalline oxides' values were calculated beforehand in our DFT code, with the same PAW files. A threshold shift is the vacuum step of a blank, which is the same stack with a layer of HfO₂, less this stack's. The learned potential is poor for open 4f shells, so it melted Y in place of Dy, and only the DFT relaxation tells the two apart. There Dy is trivalent, with its 4f electrons held in the core, so their levels are left out of the gap.", "check_against_measurements": "This method missed its check: for six elements, differences between mean shifts were 0.32 V off, where 0.25 was allowed and predicting no change gives 0.44. That supports a large change's direction, and not its size. The other quantities are unchecked. Measured with Dy alone, in other stacks: about −0.25 V from a 1 nm cap, of which an unknown share reached the interface (Van Elshocht et al., Journal of Vacuum Science and Technology B 27, 209, 2009). No measured shift was compared for Sn.", "limits": "There is no silicon channel, gate metal or fixed charge, and the layer was put at the interface by hand. The potentials have no explicit long-range electrostatics. PET-MAD's energies favour large dipoles more than r²SCAN's do, so it probably exaggerates differences between layers. The slab's free faces can set its gap. The melt's height is fixed by an assumed volume for each oxide, which the added thickness mostly repeats.", "note": "This is one small glass. Its step scatters from glass to glass by 0.6 to 1.2 V, depending on the layer, so only the mean of many is a prediction. A state's shares are as our DFT code divides it among the atoms, and another division would give other shares.", "caution": "Some of these results are doubtful; see the notes after them.", "zero_of_the_shifts": "The blank only adds HfO₂ to HfO₂, which should shift nothing, yet its vacuum step lies 0.26 ± 0.05 V from that of the stack with no layer, for an unknown cause. So the zero of these shifts is unsure by about that much, and those from the blank were mostly more negative than the measured ones. This layer's mean shift is negative from the blank and positive from the stack with no layer, so the calculation doesn't show which way it moves a threshold.", "threshold_shift_of_all_cells_V": {"mean": -0.231, "standard_error": 0.069, "cells": 121, "mean_from_the_stack_with_no_layer": 0.03}, "r2SCAN": {"vacuum_step_hafnia_less_silica_eV": -1.369, "slab_gap_eV": 2.967, "highest_filled_state_shares": {"O": 0.95, "Si": 0.0, "Hf": 0.05, "Dy": 0.0, "Sn": 0.0}, "lowest_empty_state_shares": {"O": 0.58, "Si": 0.01, "Hf": 0.08, "Dy": 0.03, "Sn": 0.3}, "threshold_shift_V": 0.198, "largest_force_left_eV_per_angstrom": 0.094, "dopants": {"Dy": {"effective_coordination_number": 5.04, "oxygen_bond_angstrom": 2.284, "share_of_its_oxygens_on_Si": 0.21, "share_of_its_oxygens_on_Hf": 0.63}, "Sn": {"effective_coordination_number": 5.22, "oxygen_bond_angstrom": 2.055, "share_of_its_oxygens_on_Si": 0.25, "share_of_its_oxygens_on_Hf": 0.5}}, "Si_O_Si_bridges": 45, "oxygens_on_one_Si": 6, "O_O_bonds": 0}, "structure_from_the_learned_potentials": {"cell_angstrom": [10.5, 10.5, 29.0], "elements": "O O O O O Si Si O O O O O O O Si O O Si O O O Si Si Si Si O O Si O O O Si O Si O O O O O O O Si O O O Si O Si O O Si Si O O Si O Si O O Si Si O O O Si O Si O O Si O Si Hf Hf Hf Hf Hf O O O O Hf O O Hf O Hf Hf Hf O O O O Hf O Hf O O O O O O O O O O O O O O O Hf Hf O Hf O Hf O O O Hf O Hf O O O O Hf O Hf O Hf Hf Hf O O O O O O O O O Hf O O O Dy O Dy O O O O O O Sn O Dy Dy O O Sn O Sn Sn", "tags": "1110111100111110000111101000101100000110110110000100000100101100011000012121212121222121221112221112222122112112122122121111221111112122122122111111111111111111111111", "positions_angstrom": [[1.247, 7.251, 13.312], [2.572, 8.655, 10.612], [2.149, 4.518, 9.92], [6.349, 4.383, 5.608], [7.014, 8.967, 9.139], [3.852, 9.019, 11.569], [1.81, 3.795, 11.356], [4.959, 7.863, 11.243], [3.03, 7.819, 5.96], [0.044, 4.913, 8.339], [10.344, 0.231, 9.883], [8.047, 3.813, 11.831], [8.232, 10.022, 11.301], [5.893, 5.307, 11.422], [0.192, 8.561, 13.5], [4.617, 9.996, 6.129], [5.6, 1.878, 5.614], [1.66, 4.864, 8.395], [2.139, 3.711, 7.363], [0.224, 3.975, 11.629], [7.509, 7.447, 11.255], [6.489, 3.753, 11.337], [2.49, 9.337, 9.141], [7.954, 4.515, 5.873], [6.092, 6.78, 10.791], [3.749, 8.804, 8.309], [10.024, 2.492, 7.294], [2.183, 3.877, 5.742], [6.542, 3.102, 9.824], [4.959, 3.397, 7.688], [0.155, 9.641, 12.284], [9.394, 3.123, 11.285], [3.728, 3.622, 5.312], [8.817, 10.15, 6.009], [9.662, 0.844, 5.277], [1.021, 2.878, 5.146], [1.15, 9.013, 8.307], [5.562, 2.976, 12.369], [6.223, 6.543, 9.178], [2.187, 6.271, 7.8], [8.704, 6.551, 16.603], [3.253, 1.243, 10.499], [5.723, 0.973, 8.087], [9.466, 8.364, 9.668], [2.5, 0.449, 9.311], [6.803, 7.678, 8.159], [1.872, 5.429, 5.333], [10.202, 9.527, 8.791], [5.679, 7.827, 6.99], [4.173, 0.104, 11.228], [5.149, 3.364, 6.06], [10.038, 2.383, 5.666], [9.385, 9.998, 7.51], [8.171, 4.303, 7.488], [5.798, 0.552, 6.505], [4.187, 2.332, 9.835], [9.48, 3.697, 8.236], [8.848, 3.365, 5.126], [9.616, 1.652, 11.946], [4.233, 8.568, 6.795], [8.041, 8.704, 10.393], [9.265, 3.039, 9.674], [7.244, 10.468, 6.125], [8.555, 5.945, 5.356], [9.135, 7.288, 6.075], [2.238, 2.197, 11.372], [5.437, 2.407, 8.855], [8.223, 7.359, 7.434], [0.26, 7.228, 6.253], [1.817, 6.752, 6.288], [8.934, 8.699, 5.274], [9.738, 0.15, 11.393], [0.948, 1.34, 23.437], [4.992, 4.743, 19.677], [3.542, 3.09, 22.353], [10.269, 8.426, 19.765], [8.791, 6.59, 22.329], [3.773, 3.075, 20.237], [2.426, 4.839, 22.057], [6.05, 7.505, 17.631], [7.671, 4.841, 22.045], [6.056, 3.345, 16.575], [4.913, 3.094, 23.826], [7.355, 10.084, 23.863], [6.207, 1.338, 23.449], [9.124, 1.437, 18.399], [3.543, 6.592, 22.35], [7.895, 3.077, 18.798], [8.789, 10.09, 22.328], [2.1, 3.088, 23.874], [3.45, 8.275, 18.328], [9.031, 4.809, 18.485], [6.561, 4.764, 18.198], [6.208, 4.84, 23.446], [10.158, 3.09, 23.804], [0.952, 4.837, 23.439], [5.281, 2.048, 15.309], [4.02, 0.632, 17.795], [1.153, 3.23, 19.642], [4.953, 1.346, 21.867], [4.953, 8.34, 21.866], [7.356, 6.59, 23.86], [2.098, 6.59, 23.866], [3.727, 10.207, 20.19], [7.672, 8.339, 22.042], [10.2, 1.343, 21.848], [6.354, 3.024, 20.078], [9.204, 3.104, 20.298], [10.2, 8.344, 21.849], [10.383, 4.641, 14.673], [1.402, 1.234, 18.058], [6.209, 8.337, 23.444], [7.71, 6.538, 18.546], [7.356, 3.091, 23.862], [0.952, 8.341, 23.437], [3.783, 6.449, 20.215], [3.541, 10.093, 22.349], [4.912, 10.093, 23.821], [6.564, 1.557, 17.953], [2.097, 10.09, 23.87], [2.428, 10.055, 18.581], [9.038, 6.653, 20.199], [4.975, 1.491, 19.546], [8.127, 3.372, 16.569], [10.159, 6.591, 23.804], [4.912, 6.592, 23.826], [1.042, 10.092, 20.064], [4.99, 8.124, 19.701], [1.03, 6.664, 19.697], [2.052, 6.788, 17.95], [3.658, 6.28, 14.481], [0.064, 4.866, 19.814], [8.789, 3.091, 22.329], [0.136, 1.447, 19.752], [2.424, 1.342, 22.054], [10.2, 4.838, 21.851], [0.88, 4.93, 17.617], [2.427, 8.344, 22.056], [4.95, 4.845, 21.866], [9.022, 10.108, 20.213], [10.156, 10.096, 23.803], [7.671, 1.339, 22.051], [0.871, 8.622, 17.923], [7.839, 10.319, 18.489], [1.646, 6.892, 15.954], [9.276, 8.175, 14.098], [3.57, 9.124, 13.132], [2.426, 3.178, 17.569], [8.719, 8.428, 18.374], [4.388, 3.81, 13.882], [2.525, 4.479, 12.67], [6.133, 9.903, 19.406], [5.693, 4.943, 15.443], [3.733, 5.653, 17.654], [0.989, 9.297, 14.799], [2.644, 3.783, 15.411], [4.861, 6.617, 16.249], [4.346, 8.576, 15.731], [9.522, 8.569, 16.165], [5.478, 0.036, 16.26], [7.631, 9.921, 16.518], [6.283, 6.576, 19.995], [1.712, 5.336, 14.44], [4.589, 3.222, 18.0], [2.705, 8.175, 14.584], [9.58, 4.796, 16.432]]}, "structure_after_r2SCAN": {"cell_angstrom": [10.5, 10.5, 29.0], "elements": "O O O O O Si Si O O O O O O O Si O O Si O O O Si Si Si Si O O Si O O O Si O Si O O O O O O O Si O O O Si O Si O O Si Si O O Si O Si O O Si Si O O O Si O Si O O Si O Si Hf Hf Hf Hf Hf O O O O Hf O O Hf O Hf Hf Hf O O O O Hf O Hf O O O O O O O O O O O O O O O Hf Hf O Hf O Hf O O O Hf O Hf O O O O Hf O Hf O Hf Hf Hf O O O O O O O O O Hf O O O Dy O Dy O O O O O O Sn O Dy Dy O O Sn O Sn Sn", "tags": "1110111100111110000111101000101100000110110110000100000100101100011000012121212121222121221112221112222122112112122122121111221111112122122122111111111111111111111111", "positions_angstrom": [[1.204, 7.231, 13.263], [2.562, 8.633, 10.604], [2.136, 4.501, 9.918], [6.349, 4.383, 5.608], [7.015, 8.954, 9.154], [3.845, 8.988, 11.555], [1.789, 3.776, 11.343], [4.961, 7.846, 11.216], [3.03, 7.819, 5.96], [0.044, 4.913, 8.339], [10.32, 0.234, 9.88], [8.027, 3.809, 11.83], [8.231, 9.982, 11.316], [5.87, 5.286, 11.41], [0.17, 8.55, 13.472], [4.617, 9.996, 6.129], [5.6, 1.878, 5.614], [1.66, 4.864, 8.395], [2.139, 3.711, 7.363], [0.206, 3.941, 11.637], [7.508, 7.412, 11.245], [6.466, 3.734, 11.34], [2.487, 9.328, 9.14], [7.954, 4.515, 5.873], [6.086, 6.753, 10.773], [3.749, 8.804, 8.309], [10.024, 2.492, 7.294], [2.183, 3.877, 5.742], [6.531, 3.086, 9.829], [4.959, 3.397, 7.688], [0.166, 9.661, 12.281], [9.368, 3.11, 11.28], [3.728, 3.622, 5.312], [8.817, 10.15, 6.009], [9.662, 0.844, 5.277], [1.021, 2.878, 5.146], [1.15, 9.013, 8.307], [5.55, 2.946, 12.371], [6.231, 6.526, 9.162], [2.187, 6.271, 7.8], [8.665, 6.498, 16.547], [3.248, 1.227, 10.505], [5.723, 0.973, 8.087], [9.477, 8.354, 9.672], [2.485, 0.437, 9.324], [6.803, 7.678, 8.159], [1.872, 5.429, 5.333], [10.202, 9.527, 8.791], [5.679, 7.827, 6.99], [4.155, 0.078, 11.236], [5.149, 3.364, 6.06], [10.038, 2.383, 5.666], [9.385, 9.998, 7.51], [8.171, 4.303, 7.488], [5.798, 0.552, 6.505], [4.178, 2.308, 9.826], [9.48, 3.697, 8.236], [8.848, 3.365, 5.126], [9.56, 1.639, 11.946], [4.233, 8.568, 6.795], [8.051, 8.672, 10.395], [9.253, 3.034, 9.671], [7.244, 10.468, 6.125], [8.555, 5.945, 5.356], [9.135, 7.288, 6.075], [2.236, 2.185, 11.376], [5.43, 2.402, 8.852], [8.223, 7.359, 7.434], [0.26, 7.228, 6.253], [1.817, 6.752, 6.288], [8.934, 8.699, 5.274], [9.724, 0.141, 11.391], [0.924, 1.278, 23.394], [4.95, 4.675, 19.638], [3.518, 3.029, 22.31], [10.224, 8.363, 19.72], [8.766, 6.528, 22.286], [3.735, 3.014, 20.19], [2.402, 4.777, 22.014], [6.0, 7.432, 17.578], [7.647, 4.779, 22.002], [6.01, 3.305, 16.536], [4.889, 3.033, 23.783], [7.331, 10.023, 23.82], [6.183, 1.277, 23.406], [9.08, 1.367, 18.35], [3.519, 6.53, 22.307], [7.858, 3.009, 18.751], [8.764, 10.028, 22.285], [2.075, 3.026, 23.831], [3.384, 8.204, 18.308], [8.981, 4.747, 18.434], [6.51, 4.697, 18.168], [6.183, 4.778, 23.403], [10.133, 3.028, 23.761], [0.928, 4.776, 23.396], [5.208, 2.039, 15.264], [3.979, 0.558, 17.724], [1.109, 3.174, 19.582], [4.928, 1.285, 21.824], [4.929, 8.279, 21.823], [7.332, 6.528, 23.817], [2.074, 6.529, 23.823], [3.679, 10.164, 20.137], [7.648, 8.278, 21.999], [10.175, 1.282, 21.805], [6.321, 2.944, 20.025], [9.17, 3.044, 20.246], [10.176, 8.282, 21.806], [10.322, 4.628, 14.624], [1.355, 1.175, 18.015], [6.185, 8.276, 23.401], [7.667, 6.478, 18.498], [7.331, 3.03, 23.819], [0.927, 8.279, 23.394], [3.754, 6.379, 20.165], [3.516, 10.032, 22.306], [4.887, 10.032, 23.778], [6.51, 1.495, 17.88], [2.073, 10.029, 23.827], [2.386, 9.992, 18.532], [8.996, 6.584, 20.15], [4.919, 1.432, 19.477], [8.083, 3.32, 16.521], [10.134, 6.53, 23.761], [4.888, 6.53, 23.783], [1.003, 10.025, 20.017], [4.943, 8.067, 19.657], [0.982, 6.598, 19.642], [1.992, 6.73, 17.894], [3.622, 6.23, 14.446], [0.015, 4.804, 19.768], [8.765, 3.029, 22.286], [0.097, 1.381, 19.707], [2.4, 1.281, 22.011], [10.176, 4.777, 21.808], [0.827, 4.867, 17.571], [2.403, 8.282, 22.013], [4.926, 4.783, 21.823], [8.979, 10.052, 20.162], [10.132, 10.034, 23.76], [7.647, 1.278, 22.008], [0.811, 8.559, 17.865], [7.785, 10.256, 18.439], [1.582, 6.834, 15.896], [9.235, 8.189, 14.038], [3.57, 9.06, 13.12], [2.374, 3.112, 17.512], [8.659, 8.366, 18.338], [4.344, 3.818, 13.859], [2.495, 4.484, 12.646], [6.081, 9.848, 19.347], [5.649, 4.909, 15.41], [3.674, 5.602, 17.587], [0.974, 9.256, 14.779], [2.574, 3.744, 15.365], [4.804, 6.575, 16.213], [4.262, 8.536, 15.732], [9.457, 8.521, 16.122], [5.439, 0.002, 16.169], [7.581, 9.853, 16.467], [6.254, 6.543, 19.95], [1.656, 5.298, 14.401], [4.534, 3.159, 17.955], [2.666, 8.116, 14.546], [9.532, 4.738, 16.385]]}, "notes_on_the_results": {"known_limit": "Where our DFT code holds a lanthanide's 4f shell in the core, it uses pslibrary's PAW files with an added f projector. That projector was set by agreement with VASP, so a repeat in VASP isn't wholly independent. "}, "run_times": ["melt and quench of 2 cells with the learned potential PET-MAD, 64 runs (166 atoms): 2,540 to 7,335 s each on 4 vCPUs (AMD EPYC, Intel Xeon).", "r²SCAN relaxation in our DFT code, 127 runs (166 atoms): 110 to 2,167 s each on 16 vCPUs (AMD EPYC, Intel Xeon).", "HSE06 single point in our DFT code, 3 runs (166 atoms): 571 to 743 s each on 16 vCPUs (AMD EPYC)."]}